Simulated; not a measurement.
{"formula": "MgBe2Se3", "space_group": "Cc", "property": "surface energy and band edges", "of": {"face": "(2 2 -1)", "terminations": ["Mg, with Se at 0.13 Å beneath it as cut", "MgSe, with Se at 0.26 Å beneath it as cut"]}, "method": {"name": "r²SCAN on a slab", "program": "dft"}, "notes": ["The cut breaks 7.1 Be–Se (2.23 to 2.30 Å) and 3.6 Mg–Se (2.52 to 2.55 Å) bonds per nm², for the two new faces together.", "The slab's two sides differ, so its energy and stress are their means, and any pair of numbers is in the order of the terminations.", "The slab is bare and stoichiometric. A learned potential (PET-OMat) chose its cut.", "The remaining notes are on the crystal's structure and ground state.", "The gap in r²SCAN is typically 20 to 30% too narrow, by our tests."], "caution": "Some of these results are doubtful; see the notes after them.", "values": {"mean_surface_energy_J_per_m2": null, "ionisation_energy_eV": null, "electron_affinity_eV": null}, "structure": {"cell": {"a": 6.624, "b": 11.589, "c": 6.565, "beta": 108.44}, "sites": [["Mg", "4a", 0, 0.0877, 0], ["Be", "4a", 0.0024, 0.4167, 0.9946], ["Be", "4a", 0.4961, 0.2431, 0.9937], ["Se", "4a", 0.3549, 0.3986, 0.0964], ["Se", "4a", 0.3594, 0.2315, 0.6274], ["Se", "4a", 0.4054, 0.0803, 0.1305]], "relaxed_in": "r²SCAN", "starting_structure": "a calculated one from the Alexandria database", "slab": {"atoms": 72, "thickness_A": 17.0, "surface_cell": {"a": 6.67, "b": 12.7, "gamma": 95.5}}}, "ground_state": {"method": "r²SCAN", "program": "dft", "energy_above_hull_meV_per_atom": 51, "magnetic_order": "none"}, "notes_on_the_results": {"notes": ["As cut, the slab has an electric field inside, from a polar cut or from charge that passes between its sides, and it wasn't relaxed. Another termination of this face needn't have one. Such a field tilts a slab's levels, and makes its energy depend on its thickness. So its figures are unreliable, and none is given as a value."], "on_the_method": {"known_error": "None applies, since it gives no value."}}, "run_times": {"this_property": ["The learned potential PET-OMat, first guess at the structure, which DFT may not use (12 atoms): 9 s on 4 vCPUs (AMD EPYC).", "The learned potential PET-OMat, screening and relaxations of candidate slabs, 4 runs (at most 128 atoms): from 45 s (1 face) to 5.2 min (14 faces) on 16 vCPUs (AMD EPYC), summing to 9.1 min.", "r²SCAN relaxation in a fixed cell, 4 runs (cell with vacuum, 4 steps): from 15 s (24 atoms, 9 k-points) to 75 s (108 atoms, 3 k-points) on 16 vCPUs (AMD EPYC), summing to 2.6 min.", "r²SCAN single point, 7 runs: from 12 s (24 atoms, 4 k-points, cell with vacuum) to 34 s (24 atoms, 16 k-points, cell with vacuum) on 4 vCPUs (AMD EPYC), summing to 2.5 min.", "r²SCAN single point, 12 runs: from 18 s (72 atoms, 2 k-points, cell with vacuum) to 9.7 min (144 atoms, 27 k-points, cell with vacuum) on 16 vCPUs (AMD EPYC), summing to 25 min.", "r²SCAN single point with band energies, 2 runs (cell with vacuum): 31 s (36 atoms, 16 k-points, bands at 20 k-points) and 3.3 min (108 atoms, 6 k-points, bands at 11 k-points) on 16 vCPUs (AMD EPYC).", "r²SCAN single point with band energies, 2 runs (12 atoms, bands at 1 k-point): 8 s (3×3×3 k-mesh) and 10 s (30 k-points) on 4 vCPUs (AMD EPYC).", "HSE06 single point with band energies (12 atoms, 3×3×3 k-mesh, bands at 2 k-points): 14 s on 16 vCPUs (AMD EPYC 9R45).", "HSE06 single point, 2 runs (cell with vacuum): 23 s (24 atoms, 4 k-points) and 1.9 min (72 atoms, 2 k-points) on 16 vCPUs (AMD EPYC).", "Together these used 12 vCPU-hours.", "These runs were for 5 cuts of its faces together."]}}